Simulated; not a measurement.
{"formula": "SnNb2O6", "space_group": "C2/c", "property": "relaxed structure and ground state", "method": {"name": "PBEsol", "program": "VASP 6.6.1", "in_general": "The crystal is relaxed with density functional theory in VASP, a plane-wave PAW code, using PBEsol, a GGA functional, with spin. DFT starts from a learned potential's guess (PET-MAD or PET-OMat) where that lies near the starting structure, and from the starting structure too where the guess goes far. A few collinear magnetic orders are tried wherever a moment survives, and the relaxation keeps the starting symmetry unless such an order lowers it. All this is at 0 K, for perfectly ordered crystals, without zero-point energy, spin–orbit coupling, a Hubbard U or long-range dispersion forces. VASP gives the energies, forces and stresses, and our own optimiser moves the atoms and the cell, with the stress corrected for the finite cutoff."}, "values": {"volume_Å3_per_atom": 12.89, "density_g_per_cm3": 5.73, "formation_energy_eV_per_atom": -2.44, "band_gap_eV": 1.72, "least_direct_gap_eV": 1.8, "magnetic_order": "none"}, "structure": {"cell": {"a": 17.121, "b": 4.872, "c": 5.567, "beta": 91.5}, "sites": [["Sn", "4e", 0, 0.2331, 0.25], ["Nb", "8f", 0.1698, 0.2402, 0.6716], ["O", "8f", 0.0729, 0.0785, 0.5904], ["O", "8f", 0.1425, 0.4645, 0.9226], ["O", "8f", 0.2197, 0.0595, 0.352]], "relaxed_in": "PBEsol", "starting_structure": "a measured one from the Crystallography Open Database", "before_relaxation": {"space_group": "C2/c", "cell": {"a": 17.093, "b": 4.877, "c": 5.558, "beta": 90.85}, "sites": [["Sn", "4e", 0, 0.2405, 0.25], ["Nb", "8f", 0.1699, 0.2419, 0.6723], ["O", "8f", 0.0731, 0.0799, 0.5987], ["O", "8f", 0.1426, 0.4581, 0.9308], ["O", "8f", 0.2192, 0.0632, 0.3527]]}}, "measured": ["Measured at an unlisted temperature: a = 17.093 Å, b = 4.877 Å, c = 5.558 Å and β = 90.85° (Ercit and Černý, The Canadian Mineralogist 26, 899, 1988; COD 9004194). The relaxed volume is 0.2% larger. In the measured cell, the relaxed fractional coordinates put every atom within 0.06 Å of its measured place."], "notes_on_the_results": {"notes": ["Relaxed SnNb₂O₆: space group C2/c, 18 atoms in the primitive cell, 12.89 Å³ per atom, 5.73 g/cm³", "Neighbours: Sn has 4 O (2 at 2.17 and 2 at 2.36 Å) [SnO₄, all to one side, with angles of 75, 79, 91 and 143°]. Nb has 6 O at 1.84 to 2.18 Å [NbO₆ octahedron, uneven bonds, angles 77 to 101°]. O1 has 1 Nb at 1.88 Å and 2 Sn at 2.17 and 2.36 Å. O2 has 2 Nb at 1.84 and 2.04 Å (151° apart). O3 has 3 Nb (1 at 1.96, 1 at 2.14 and 1 at 2.18 Å). The shortest Nb–Nb distance is 3.39 Å, Sn–Sn 3.59 Å and Sn–Nb 3.69 Å.", "Formation energy: −2.440 eV per atom, from white Sn (space group I4_1/amd; PBEsol puts this form 30 meV per atom lower than grey Sn), bcc Nb (space group Im-3m) and O₂ molecules.", "Magnetism: no moments survive from a start with parallel spins.", "Band gap (PBEsol): 1.72 eV, indirect, from the zone-boundary point k = (1, 0, 0) to a point near k = (0.96, 0.26, −0.13). The least direct gap is 1.80 eV, at a point near k = (0.99, 0.2, 0.06). Here k is in the reciprocal axes of the conventional cell."]}, "run_times": {"this_calculation": ["VASP, PBEsol single point, 2 runs (18 atoms): 74 s (100 k-points) and 85 s (25 k-points, spin-polarised, light settings) on 32 vCPUs (Intel Xeon).", "The learned potential PET-OMat, finite-difference Hessian to precondition DFT's relaxation (18 atoms): 9 s on 4 vCPUs (Intel Xeon).", "VASP, PBEsol relaxation (18 atoms, 25 k-points, 5 steps): 2.3 min on 32 vCPUs (Intel Xeon).", "VASP, PBEsol single point with band energies (18 atoms, 36 k-points, bands at 147 k-points): 8.3 min on 32 vCPUs (Intel Xeon).", "Together these used 7.1 vCPU-hours."]}}